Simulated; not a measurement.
{"formula": "AgSeO4", "space_group": "C2/c", "property": "effective masses", "method": {"name": "r²SCAN without spin–orbit coupling or phonons, as the bare bands' conductivity masses, averaged over each edge's carriers at 300 K", "program": "The DFT code and BoltzTraP2 26.3.1", "known_error": "We have no test on magnets or on bands as narrow as its electrons', whose masses depend strongly on the functional, and whose real carriers often hop as small polarons."}, "notes": ["A carrier's mass is the harmonic mean over directions.", "The distance to the next band is the least at one k-point, among the states within 0.1 eV of the edge.", "A density-of-states mass is that of one band with both spins which would hold as many carriers.", "The moments are held in their order, which a real crystal may have lost at 300 K. Another order, even of nearly the same energy, can halve or double a heavy mass.", "Coordinates of k are in the reciprocal axes of the conventional cell.", "The remaining notes are on the crystal's structure and ground state.", "r²SCAN can choose the wrong magnetic order, or give one to a crystal that really has none."], "caution": "Some of these results are doubtful; see the notes after them.", "structure": {"cell": {"a": 8.368, "b": 5.424, "c": 8.228, "beta": 95.35}, "sites": [["Ag", "4c", 0.25, 0.25, 0], ["Se", "4e", 0, 0.0831, 0.25], ["O", "8f", 0.0139, 0.2545, 0.0853], ["O", "8f", 0.1657, 0.0849, 0.7722]], "relaxed_in": "r²SCAN", "starting_structure": "a calculated one, made by putting other elements into a structure from the Materials Project or the Crystallography Open Database and relaxing it with the learned potential PET-OMat"}, "values": {"electron_mass_mₑ": 6.5, "electron_masses_by_direction_mₑ": {"at 8° from c": 4.3, "along b": 7.3, "at 8° from the normal to the bc plane": 10}, "electron_density_of_states_mass_mₑ": 6.1, "effective_density_of_conduction_states_at_300_K_per_cm3": 3.8e+20, "conduction_bottom_at": "near k = (0.89, 0, −0.16)", "distance_to_the_next_conduction_band_of_its_spin_eV": 0.04, "distance_to_the_conduction_bottom_of_the_other_spin_eV": 2.08, "hole_mass_mₑ": 2.4, "hole_masses_by_direction_mₑ": {"at 2° from c": 1.5, "at 2° from the normal to the bc plane": 2.8, "along b": 5.2}, "hole_density_of_states_mass_mₑ": 1.5, "effective_density_of_valence_states_at_300_K_per_cm3": 4.8e+19, "valence_top_at": "zone-boundary point k = (1, 0, 0)", "distance_to_the_next_valence_band_of_its_spin_eV": 0.35, "distance_to_the_valence_top_of_the_other_spin_eV": 0.93}, "ground_state": {"method": "r²SCAN", "program": "dft", "energy_above_hull_meV_per_atom": 19, "magnetic_order": "ferromagnetic"}, "notes_on_the_results": {"notes": ["The gap of these bands, 0.60 eV, is well under HSE06's, 1.95, so their edges may be other states than the real ones, or have other shapes.", "The remaining notes are on the crystal's structure and ground state.", "The crystal's relaxation moved far from the starting structure.", "Without a U, the gap in r²SCAN of a compound with moments on an open d shell can be several times too narrow."]}, "run_times": {"this_property": ["r²SCAN single point with band energies, 6 runs (12 atoms, 240 k-points, spin-polarised): from 14 s (bands at 1 k-point) to 38 s (bands at 320 k-points) on 16 vCPUs (AMD EPYC), summing to 2.6 min.", "BoltzTraP2, band interpolation and Boltzmann transport (12 atoms, 4 bands, 594 irreducible k-points): 7 s on 4 vCPUs (AMD EPYC).", "Together these used 42 vCPU-minutes."]}}